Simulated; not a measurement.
{"formula": "ZnCoSi2O6", "space_group": "C2/c", "property": "effective masses", "method": {"name": "r²SCAN+U without spin–orbit coupling or phonons, as the bare bands' conductivity masses, averaged over each edge's carriers at 300 K", "program": "The DFT code and BoltzTraP2 26.3.1"}, "notes": ["A carrier's mass is the harmonic mean over directions.", "The distance to the next band is the least at one k-point, among the states within 0.1 eV of the edge.", "The moments are held in their order, which a real crystal may have lost at 300 K. Another order, even of nearly the same energy, can halve or double a heavy mass.", "Values are capped at 50 mₑ. A heavier mass is only rough, and the interpolation's noise can make it far too light.", "These masses can depend strongly on the U, and with the same U two codes differed by a quarter in one of our tests. Real carriers in such a crystal may hop as small polarons, which are left out.", "The remaining notes are on the crystal's structure and ground state.", "In our tests on oxides, the gap in r²SCAN with a U missed measured ones by 0.5 eV on average, and was about as often too wide as too narrow.", "r²SCAN+U can choose the wrong magnetic order, or give one to a crystal that really has none."], "caution": "Some of these results are doubtful; see the notes after them.", "structure": {"cell": {"a": 9.753, "b": 9.132, "c": 5.304, "beta": 111.01}, "sites": [["Zn", "4e", 0, 0.2357, 0.25], ["Co", "4e", 0, 0.8981, 0.25], ["Si", "8f", 0.1961, 0.4154, 0.7298], ["O", "8f", 0.1201, 0.259, 0.6241], ["O", "8f", 0.1246, 0.084, 0.1514], ["O", "8f", 0.1427, 0.4732, 0.9709]], "relaxed_in": "r²SCAN+U (U = 2.3 eV on Co)", "starting_structure": "a calculated one from the Materials Project"}, "values": {"electron_mass_mₑ": 46, "electron_masses_by_direction_mₑ": {"along c": 21, "along b": "over 50", "normal to the bc plane": "over 50"}, "electron_density_of_states_mass_mₑ": 20, "effective_density_of_conduction_states_at_300_K_per_cm3": 2.2e+21, "distance_to_the_next_conduction_band_of_its_spin_eV": 0.0, "hole_mass_mₑ": 17, "hole_masses_by_direction_mₑ": {"along c": 5.9, "normal to the bc plane": "over 50", "along b": "over 50"}, "hole_density_of_states_mass_mₑ": 13, "effective_density_of_valence_states_at_300_K_per_cm3": 1.2e+21, "distance_to_the_next_valence_band_of_its_spin_eV": 0.04}, "ground_state": {"method": "r²SCAN+U", "program": "dft", "energy_above_hull_meV_per_atom": 12, "magnetic_order": "antiferromagnetic"}, "notes_on_the_results": {"notes": ["Electrons: 21.0 mₑ along c, 110 along b and 110 normal to the bc plane, with a harmonic mean of 45.7. Their density-of-states mass, with all bands and valleys, is 19.5 mₑ. At the edge's own wavevector, the next band of its spin lies 0.01 eV higher. Among the states within 0.1 eV of the edge, that vertical distance falls to zero.", "Holes: 5.92 mₑ along c, 240 normal to the bc plane and 780 along b, with a harmonic mean of 17.2. Their density-of-states mass, with all bands and valleys, is 13.3 mₑ. At the edge's own wavevector, the next band of its spin lies 0.18 eV lower. Among the states within 0.1 eV of the edge, that vertical distance falls to about 0.04 eV.", "The magnetic cell is twice as large as the crystal's primitive cell. That folds the bands, so the next band can be the same one, brought from another wavevector."], "on_the_method": {"known_error": "We have no test on magnets or on bands as narrow as its electrons' and holes', whose masses depend strongly on the functional and the U, and whose real carriers often hop as small polarons."}}, "run_times": {"this_property": ["r²SCAN+U single point with band energies, 8 runs (40 atoms, 80 k-points, spin-polarised): from 82 s (bands at 48 k-points) to 4.5 min (bands at 160 k-points) on 16 vCPUs (AMD EPYC), summing to 24 min.", "BoltzTraP2, band interpolation and Boltzmann transport (40 atoms, 18 bands, 388 irreducible k-points): 19 s on 4 vCPUs (AMD EPYC).", "Together these used 6.5 vCPU-hours."]}}